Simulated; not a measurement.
{"formula": "YTi4Ru5", "space_group": "P4/mmm", "property": "optical response and colour of a metal", "method": {"name": "r²SCAN", "program": "dft", "known_error": "In our tests on 21 metals, its reflectance near 633 nm missed the measured one by 4 percentage points in the median, but by 19 to 28 in copper, TiN and AuAl₂, and in an earlier test by 38 in VN."}, "notes": ["The spectrum is that of independent particles, without local fields or spin–orbit coupling. The free electrons' damping isn't calculated, but taken as 0.1 eV. The transitions between bands are smeared by 0.1 eV, and their lifetimes, which would smooth peaks and dips, are left out.", "A reflectance is a flat surface's at normal incidence, and the colour is that of its mirror reflection in daylight. They and ε are means over polarisations. The film is free-standing and has that mean ε, and the sunlight is AM1.5G. The sphere is far smaller than the wavelength, and a value for a range is a mean over photon energy.", "The lowest plasmon is taken as the first energy at which ε₁ rises through zero with an ε₂ under 2, or under 5 if that zero is sharp. The strongest peak of energy loss can lie far higher. Over 8 eV ε₁ often grazes zero, so the plasmon can be many eV wide, and another zero could have counted. Its energy hasn't been tested against measurement."], "values": {"unscreened_plasma_energy_of_free_electrons_eV": 4.19, "least_unscreened_plasma_energy_over_polarisations_eV": 3.39, "polarisation_of_plasmon_and_onset": "across c", "lowest_plasmon_eV": 11.04, "interband_onset_eV": null, "reflectance_percent": {"450 nm": 61, "550 nm": 58, "633 nm": 59, "650 nm": 59}, "permittivity_at_633_nm": {"ε1": 15, "ε2": 37}, "interband_ε2": {"0.5 eV": 28, "0.75 eV": 24, "1 eV": 22, "1.25 eV": 23, "1.5 eV": 26, "2 eV": 36, "3 eV": 25, "5 eV": 13}, "colour_CIELAB": {"L*": 81, "a*": 1, "b*": -2, "C*": 2}, "sunlight_absorbed_by_an_opaque_piece_percent": 43, "daylight_through_a_10_nm_film_percent": 12, "width_of_hyperbolic_range_eV": 0.0, "absorption_of_a_small_sphere_in_water_um2_per_um3": {"400 to 700 nm": 7.7, "700 to 1350 nm": 3.1}, "mean_interband_ε2_from_800_to_2500_nm": 24}, "structure": {"cell": {"a": 3.11, "c": 15.913}, "sites": [["Y", "1a", 0, 0, 0], ["Ti", "2g", 0, 0, 0.2102], ["Ti", "2g", 0, 0, 0.4036], ["Ru", "1d", 0.5, 0.5, 0.5], ["Ru", "2h", 0.5, 0.5, 0.1232], ["Ru", "2h", 0.5, 0.5, 0.3106]], "relaxed_in": "r²SCAN", "starting_structure": "a calculated one from the Alexandria database"}, "ground_state": {"method": "r²SCAN", "program": "dft", "energy_above_hull_meV_per_atom": 31, "magnetic_order": "none"}, "notes_on_the_results": {"notes": ["The free electrons' plasma energy is 4.19 eV (4.5 across c and 3.4 along c). The plasmon is given for light polarised across c, where the crystal conducts best. That polarisation's ε₁ first rises through zero at 0.88 eV, but with an ε₂ of 18 that is too damped to count as a plasmon. The lowest zero that is sharp, or has little loss, is the plasmon at 11.04 eV.", "Up to 8 eV, the mean ε₂ of the transitions between bands has a local peak of 37 at 2.0 eV. For light polarised across c, the ε₂ of the transitions between bands is already over 1 at 0.3 eV, the lowest energy that is looked at, so no onset is given. A clear window, in which it stays under 1 just above the plasmon, is looked for only where the plasmon lies under 5 eV.", "At 633 nm, depending on the polarisation, it reflects 60% across c and 58% along c, a contrast of 2 points.", "Between 0.5 and 5 eV, a small sphere of it in water absorbs with its most prominent peak at 0.91 eV, where its cross-section for each volume is 4.0 μm² per μm³ and ε is 2.3 + 18i for the polarisation that absorbs most. By 5 eV that cross-section has risen further, to 37. The sphere's plasmon needs ε₁ near −3.5 and a small ε₂.", "From 0.61 eV to 0.88 eV, ε₁ is negative for one polarisation and positive for another, and that is the widest of several such stretches. But to count as hyperbolic it has to be larger in size than ε₂ in both, and no such range is 0.05 eV wide. Within that stretch it comes nearest at 0.75 eV, where ε is −11 + 26i across c and 14 + 32i along c."]}, "run_times": {"this_property": ["r²SCAN single point with independent-particle optics (10 atoms, 392 k-points, 169 bands, k·p interpolation between the k-points): 2.0 min on 4 vCPUs (AMD EPYC)."]}}